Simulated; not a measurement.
{"formula": "SrCr3(BO3)4", "space_group": "R32", "property": "relaxed structure and formation energy", "method": {"name": "r²SCAN+U (U = 1 eV on Cr)", "program": "dft", "known_error": "On oxides and halides with a U in our tests, it missed measured formation enthalpies by 0.03 eV per atom and volumes by 1% on average. Its competing phases and elements may have used any of our builds. Put on one zero, their energies agreed within 0.13 meV per atom in nine of ten, but about one magnetic run in fifty ended in another state."}, "notes": ["A learned potential took the relaxation's first steps, and DFT finished it. No distortion of lower symmetry was looked for, except any that an order of spins or orbitals brings, so the crystal may be unstable against one.", "The hull is built from a list of measured and predicted phases of these elements, in the same method. Most of those were relaxed by a learned potential and then loosely by DFT, which in a few left the potential's cell as it was.", "The energies of the metals with a U, and of O₂, F₂ and Cl₂, each have a shift that is fitted to measured formation enthalpies.", "The states at the Fermi level are averaged over about 0.1 eV.", "A label such as B1 counts that element's sites, in the structure's order.", "The formation energy is relative to fcc Sr (ferromagnetic in r²SCAN, unlike the real metal; the moments lower that metal by about 8 meV per Sr atom), Cr's fitted energy, α-rhombohedral B and O₂'s fitted energy.", "Our list of phases has no other structure of this formula, so none was compared.", "r²SCAN+U can choose the wrong magnetic order, or give one to a crystal that really has none."], "caution": "Some of these results are doubtful; see the notes after them.", "values": {"formation_energy_eV_per_atom": -2.601, "energy_above_hull_meV_per_atom": 56, "band_gap_eV": 0.0, "states_at_fermi_level_per_eV_per_atom": 0.29, "unenhanced_sommerfeld_coefficient_mJ_per_K2_per_mol_of_atoms": 0.69, "density_g_per_cm3": 4.03, "volume_Å3_per_atom": 9.86, "magnetic_order": "ferromagnetic", "kind_of_order_is_decided_in_this_method": true, "net_moment_μB_per_formula_unit": 8.0, "dimensions_of_bonding": 3, "is_polar": false, "nearest_neighbours_Å": {"B–O": 1.36, "Cr–O": 1.89, "Sr–O": 2.47}, "neighbours": {"Sr": "6 O at 2.47 Å [distorted SrO₆ trigonal prism; 6 more O at 3.14 Å]", "Cr": "6 O (2 at 1.89, 2 at 2.00 and 2 at 2.02 Å) [CrO₆ octahedron, angles 78 to 96°]", "B1 and B2": "3 O at 1.36 to 1.40 Å", "O1 and O2": "1 B at 1.39 to 1.40 Å and 2 Cr at 2.00 to 2.02 Å", "O3": "1 B at 1.36 Å, 1 Cr at 1.89 Å (B–O–Cr 138°) and 1 Sr at 2.47 Å"}, "shortest_distances_of_other_pairs_Å": {"Cr–Cr": 3.12, "Sr–Cr": 3.76}, "lowest_mixture_of_other_formulas": [{"formula": "SrB4O7", "space_group": "Pmn2_1", "share_of_atoms": 0.4, "formation_energy_eV_per_atom": -2.909, "structure_is_from": "the Materials Project"}, {"formula": "CrBO3", "space_group": "R-3c", "share_of_atoms": 0.333, "formation_energy_eV_per_atom": -2.55, "structure_is_from": "the Materials Project"}, {"formula": "Cr2O3", "space_group": "R-3c", "share_of_atoms": 0.167, "formation_energy_eV_per_atom": -2.375, "structure_is_from": "the Materials Project"}, {"formula": "SrCrO4", "space_group": "P2_1/c", "share_of_atoms": 0.1, "formation_energy_eV_per_atom": -2.479, "structure_is_from": "the Materials Project"}], "energy_above_that_mixture_meV_per_atom": 56}, "structure": {"cell": {"a": 9.523, "c": 7.535}, "sites": [["Sr", "3a", 0, 0, 0], ["Cr", "9d", 0.5546, 0, 0], ["B", "3b", 0, 0, 0.5], ["B", "9e", 0.4413, 0, 0.5], ["O", "9e", 0.5878, 0, 0.5], ["O", "9e", 0.8543, 0, 0.5], ["O", "18f", 0.0295, 0.2196, 0.1978]], "relaxed_in": "r²SCAN+U (U = 1 eV on Cr)", "before_relaxation": {"source": "a calculated one from the Alexandria database", "space_group": "R32", "cell": {"a": 9.655, "c": 7.717}, "sites": [["Sr", "3a", 0, 0, 0], ["Cr", "9d", 0.5549, 0, 0], ["B", "3b", 0, 0, 0.5], ["B", "9e", 0.4421, 0, 0.5], ["O", "9e", 0.5872, 0, 0.5], ["O", "9e", 0.8556, 0, 0.5], ["O", "18f", 0.0288, 0.22, 0.1949]]}}, "notes_on_the_results": {"notes": ["Through its 6 O, Sr shares corners with 6 Cr and 6 B. Through its 6 O, Cr shares edges with 2 Cr, and corners with 2 Sr and 6 B. Through its 3 O, B1 shares corners with 6 Cr. Through its 3 O, B2 shares corners with 2 Sr and 4 Cr.", "Occupations of the d shells' natural orbitals, out of 1 for each spin, with U = 1 eV on Cr: Cr, majority 0.98, 0.96, 0.84, 0.33, 0.31 and minority 0.26, 0.24, 0.10, 0.09 × 2.", "The electrons with a U may settle in several states, and this is the lowest that a search found in this cell.", "Its Fermi level lies about 0.3 eV below a gap of about 2.6 eV, with 1 hole between them for every 20 atoms. A functional without exact exchange, or a high symmetry, can spread out a carrier that the real crystal traps.", "The crystal comes out as a metal with its U, which suits insulators: a U favours moments, and an order of charges or orbitals that would open a gap can be missed."]}, "run_times": {"relaxation_and_ground_state": ["The learned potential PET-OMat, first guess at the structure, which DFT may not use (20 atoms): 12 s on 4 vCPUs (AMD EPYC).", "r²SCAN+U single point, 6 runs (20 atoms): from 10 s (3×3×3 k-mesh, spin-polarised, light settings) to 31 s (160 k-points, spin-polarised, light settings) on 4 vCPUs (AMD EPYC), summing to 1.9 min.", "r²SCAN+U single point, 14 runs (spin-polarised): from 13 s (20 atoms, 180 k-points, light settings) to 3.5 min (40 atoms, 256 k-points) on 16 vCPUs (AMD EPYC), summing to 12 min.", "r²SCAN+U search for the lowest filling of the orbitals, 2 runs (20 atoms, 3×3×3 k-mesh, spin-polarised, light settings): 16 to 35 s each on 4 vCPUs (AMD EPYC).", "r²SCAN+U relaxation, 3 runs (spin-polarised): from 31 s (20 atoms, 6×6×6 k-mesh, 6 steps) to 2.5 min (40 atoms, 96 k-points, 8 steps) on 16 vCPUs (AMD EPYC), summing to 4.8 min.", "r²SCAN+U single point with band energies, 2 runs (20 atoms, 8×8×8 k-mesh, spin-polarised): 30 s (bands at 33 k-points) and 48 s (bands at 164 k-points) on 16 vCPUs (AMD EPYC).", "Together these used 5.0 vCPU-hours."]}}